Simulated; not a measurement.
{"formula": "LaTiOsO6", "space_group": "P312", "property": "a calculation that gave no result", "of": {"calculation": "magnetocrystalline anisotropy", "settings": {"functional": "r2SCAN", "self-consistent": false}}, "method": {"name": "magnetocrystalline anisotropy, for the crystal as relaxed in r²SCAN", "program": "dft"}, "notes": ["The remaining notes are on the crystal's structure and ground state.", "With spin–orbit coupling a gap in r²SCAN is usually too narrow, so it needn't be nearer the real one than the gap without.", "The magnetic orders were compared without spin–orbit coupling, which is strong on Os, and can change which is lowest.", "r²SCAN can choose the wrong magnetic order, or give one to a crystal that really has none."], "caution": "The crystal's structure or ground state is in some doubt; see the notes after the results.", "structure": {"cell": {"a": 5.171, "c": 5.201}, "sites": [["La", "1a", 0, 0, 0], ["Ti", "1d", "1/3", "2/3", 0.5], ["Os", "1f", "2/3", "1/3", 0.5], ["O", "6l", 0.3708, 0.0005, 0.2918]], "relaxed_in": "r²SCAN", "starting_structure": "a calculated one, made by putting other elements into a structure from the Materials Project or the Crystallography Open Database and relaxing it with the learned potential PET-OMat"}, "ground_state": {"method": "r²SCAN", "program": "dft", "energy_above_hull_meV_per_atom": 14, "magnetic_order": "antiferromagnetic"}, "notes_on_the_results": {"notes": ["The anisotropy is not settled, since the spins' response to spin–orbit coupling could not be solved in second variation. Self-consistent runs, which don't need that response, weren't made.", "The remaining notes are on the crystal's structure and ground state.", "The crystal lies 14 meV per atom above another structure of this formula, one from our own calculations in space group P-1.", "Without a U, the gap in r²SCAN of a compound with moments on an open d shell can be several times too narrow."]}, "run_times": {"this_calculation": ["r²SCAN single point with force-theorem magnetic anisotropy, stopped by an error (18 atoms, 48 k-points, spin-polarised): 14 s on 16 vCPUs (AMD EPYC).", "r²SCAN single point (18 atoms, 48 k-points, spin-polarised): 32 s on 4 vCPUs (Intel Xeon).", "pymatgen, Ewald sums of magnetic dipoles: 1 s on 4 vCPUs (AMD EPYC).", "Together these used 5.9 vCPU-minutes."]}}